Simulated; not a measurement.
{"formula": "TiV3O8", "space_group": "Cc", "property": "refractive index and optical absorption", "method": {"name": "r²SCAN+U by independent particles, moved to HSE06's gap, without excitons, local fields, phonons or spin–orbit coupling", "program": "dft", "known_error": "We have no test on magnets, and in our tests on 54 other crystals with direct gaps over 1.2 eV, it missed the refractive index measured below the gap by 3% on average."}, "notes": ["HSE06 can hold up moments and open a false gap in a compound that is really a metal, as many with one d electron or a mixed valence are.", "The onsets share the error of HSE06's gap. In our tests on seven magnetic oxides of Ti or V, HSE06's gap was 0.9 to 2.2 eV wider than the measured one.", "Coordinates of k are in the reciprocal axes of the conventional cell.", "The remaining notes are on the crystal's structure and ground state.", "r²SCAN+U can choose the wrong magnetic order, or give one to a crystal that really has none.", "A U can give moments to a compound with one d electron that really has none, as it does the metal SrVO₃, and VO₂, whose ions really pair."], "caution": "Some of these results are doubtful; see the notes after them.", "values": {"refractive_index_at_long_wavelengths": 2.35, "electronic_permittivity": 5.54, "refractive_index_at_589_nm": 2.61, "refractive_index_at_589_nm_by_polarisation": {"along b": 2.53, "nearly perpendicular to the ab plane": 2.59, "at 7° from a": 2.7}, "birefringence_at_long_wavelengths": 0.133, "birefringence_at_589_nm": 0.163, "abbe_number": null, "onset_of_direct_absorption_at_1_per_μm_eV": 2.31, "onset_above_band_gap_eV": 0.45, "onset_of_direct_absorption_at_10_per_μm_eV": 2.43, "direct_absorption_at_589_nm_per_μm": 0, "efficiency_of_an_ideal_solar_cell_0.5_μm_thick_by_direct_absorption_percent": 12.3}, "structure": {"cell": {"a": 14.854, "b": 3.713, "c": 12.198, "beta": 124.21}, "sites": [["Ti", "4a", 0, 0.2423, 0], ["V", "4a", 0.0187, 0.3023, 0.3102], ["V", "4a", 0.2085, 0.2002, 0.2955], ["V", "4a", 0.2268, 0.2585, 0.6087], ["O", "4a", 0.0098, 0.2451, 0.8318], ["O", "4a", 0.0329, 0.2577, 0.486], ["O", "4a", 0.0462, 0.2439, 0.1798], ["O", "4a", 0.1757, 0.2505, 0.4225], ["O", "4a", 0.1894, 0.2417, 0.1141], ["O", "4a", 0.2104, 0.2595, 0.7624], ["O", "4a", 0.3602, 0.2538, 0.6851], ["O", "4a", 0.36, 0.2524, 0.4169]], "relaxed_in": "r²SCAN+U (U = 1.4 eV on Ti and 1 eV on V)", "starting_structure": "a calculated one from the Alexandria database"}, "ground_state": {"method": "r²SCAN+U", "program": "dft", "energy_above_hull_meV_per_atom": 22, "magnetic_order": "ferromagnetic", "kind_of_order_is_decided_in_this_method": false}, "notes_on_the_results": {"notes": ["Every transition is moved up by 1.49 eV, which makes the least direct gap 2.31 eV, as in HSE06. The band gap in HSE06 is 1.86 eV, and without phonons nothing is absorbed between the two.", "The transition across r²SCAN+U's least direct gap, at the zone-boundary point k = (1, 0, 0), is weak: its Kane energy 2|p|²/m is 0.08 eV, as a mean over polarisations. The first transition at that point whose mean Kane energy is 1 eV or more lies 2.62 eV higher.", "Some polarisation reaches 1 per μm at 2.31 eV, and at 2.40 eV all of them do, a spread of 0.09 eV. The first polarisation lies perpendicular to the bc plane and the last along b, 90° apart.", "Up to 9 eV, the mean ε₂, smoothed, has peaks of 2.5 at 2.6 eV and 7.2 at 6.7 eV.", "The mean index rises by 0.1943 from 656 to 486 nm, for an Abbe number of 8.3, which doesn't count, since the crystal absorbs at or near those wavelengths.", "Sunlight (AM1.5G) offers 17.9 mA/cm² above the band gap of 1.86 eV, of which a film 500 nm thick on a mirror, with no reflection at its front, absorbs 8.7 by direct transitions. With only the radiative loss of a perfect absorber with that gap, a film's efficiency would be 12.3%. With so indirect a gap a real film also absorbs with a phonon's help, as silicon does, and could be far more efficient. That is as uncertain as the absorption near the edge.", "The shift exceeds the gap that it corrects, so the strength of the absorption near the edge is uncertain. Where that absorption is strong, the index is uncertain too, even at long wavelengths. In a magnet one shift for all transitions is crude, and those within an ion's own shell, which colour many such crystals, are missing.", "The remaining notes are on the crystal's structure and ground state.", "The magnetic order is undecided, since the lowest states are too close to rank with confidence.", "The gap depends on the order: in r²SCAN+U and on the same k-points, another state, with opposed spins and no net moment, has a gap that is 0.25 eV wider."]}, "run_times": {"this_property": ["HSE06 single point with band energies (24 atoms, 36 k-points, bands at 2 k-points, spin-polarised): 2.0 min on 16 vCPUs (AMD EPYC).", "r²SCAN+U single point with independent-particle optics, 2 runs (24 atoms, 192 k-points, spin-polarised): 2.6 min (1 k-point for the optics, 70 empty bands) and 19 min (104 empty bands) on 16 vCPUs (AMD EPYC).", "Together these used 6.3 vCPU-hours."]}}